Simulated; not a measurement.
{"formula": "Ca3YZn4", "space_group": "P4/mmm", "property": "orbital make-up of the electronic states", "method": {"name": "r²SCAN, with Löwdin's projections of the states", "program": "our DFT code", "known_error": "In our tests on 61 crystals, our DFT code and VASP agreed within 0.05 eV on a centre and 1 point on a share nine times in ten, but another choice of orbitals often changes a share by 10 to 60% of itself, and typically moves a centre by 0.1 eV, or by 0.3 for an early metal's d and 0.7 for a metal's p."}, "notes": ["Our DFT code projects the states on free atoms' orbitals, made orthogonal by Löwdin's method, and our own script averages over energy, so counts and shares are approximate.", "A shell's centre is the mean energy of the middle 80% of its filled states, over all its element's atoms, and its marks are the means around their 10% and 90% points. Its count includes its share of the bonds, so a formally empty shell has one too.", "In our tests against measurement (in arXiv:1505.05245 and arXiv:2007.11150), r²SCAN put the d states of Zn and Cd 1.6 to 3.2 eV too high.", "Energies are from the Fermi level, and states are counted down to −17 eV. A shell may have gaps between its marks, so its centre is a mean and needn't be a level. Weight in a distant band can pull a mark far out, and the centre too.", "Densities of states are of both spins, and are converged to about 5%, except beside narrow peaks and in dips. Those at the Fermi level are averaged over about 0.1 eV, so beside a steep edge they take in its tail.", "The empty d shell of Ca is projected on for the shares, and not for the counts.", "The d shells of Ca and Y are wide enough to take in part of the neighbours' states, so their weight in the filled states and at the Fermi level can be too high."], "caution": "Some of these results are doubtful; see the notes after them.", "values": {"filled_shells": {"Y 4d": {"electrons_per_atom": 2.7, "centre_eV": -1.69, "lower_mark_eV": -4.5, "upper_mark_eV": -0.3}, "Zn 3d": {"electrons_per_atom": 10.0, "centre_eV": -7.19, "lower_mark_eV": -7.3, "upper_mark_eV": -7.1}}, "states_at_the_fermi_level_per_eV_per_atom": 0.6, "mean_states_per_eV_per_atom_in_ranges_from_the_fermi_level": {"−1.5 to 0 eV": 0.62, "−0.3 to 0 eV": 0.61, "0 to 0.3 eV": 0.67, "0 to 1.5 eV": 0.52}, "shares_at_the_fermi_level_percent": {"Ca 3d": 36, "Y 4d": 22, "Zn 3d": 1, "the rest": 41}, "states_at_the_fermi_level_per_eV_per_atom_of_its_element": {"Ca 3d": 0.59, "Y 4d": 1.05, "Zn 3d": 0.007}}, "structure": {"cell": {"a": 3.632, "c": 14.506}, "sites": [["Ca", "1a", 0, 0, 0], ["Ca", "2g", 0, 0, 0.2531], ["Y", "1b", 0, 0, 0.5], ["Zn", "2h", 0.5, 0.5, 0.1247], ["Zn", "2h", 0.5, 0.5, 0.3849]], "relaxed_in": "r²SCAN", "starting_structure": "a calculated one from the Alexandria database"}, "ground_state": {"method": "r²SCAN", "program": "our DFT code", "energy_above_hull_meV_per_atom": 25, "magnetic_order": "none"}, "notes_on_the_results": {"notes": ["Within 1.5 eV of the Fermi level the density of states, per eV and atom and averaged over about 0.1 eV, is highest (0.95) at −0.70 eV. It stays above half of that from −0.93 to +0.53 eV. Within 1.5 eV of the Fermi level it is lowest (0.33) at the lower end of that range.", "The rest of the states lies in shells that aren't named, such as most elements' outer s, or in no orbital, as between the atoms. At the Fermi level it is so large that the named shells are a poor description. Most metals' empty p shells aren't projected on, so their neighbours' counts and shares take in part of that weight."]}, "run_times": {"this_property": ["Our DFT code, r²SCAN single point with density of states, 2 runs (8 atoms, 300 k-points, 1,620-point k-mesh for the density of states): 13 to 16 s each on 16 vCPUs (AMD EPYC).", "Of these, the runs added for the analysis of the shells (methods run: r²SCAN) used 4.3 vCPU-minutes.", "Of these, the runs added for the analysis of the Fermi level (methods run: r²SCAN) used 3.5 vCPU-minutes.", "A calculation may also rest on runs that weren't added for it."]}}